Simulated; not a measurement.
{"formula": "BaMg2RhIn", "space_group": "P4/mmm", "property": "optical response and colour of a metal", "method": {"name": "r²SCAN", "program": "dft", "known_error": "In our tests on 21 metals, its reflectance near 633 nm missed the measured one by 4 percentage points in the median, but by 19 to 28 in copper, TiN and AuAl₂, and in an earlier test by 38 in VN."}, "notes": ["The spectrum is that of independent particles, without local fields or spin–orbit coupling. The free electrons' damping isn't calculated, but taken as 0.1 eV. The transitions between bands are smeared by 0.1 eV, and their lifetimes, which would smooth peaks and dips, are left out.", "A reflectance is a flat surface's at normal incidence, and the colour is that of its mirror reflection in daylight. They and ε are means over polarisations. The film is free-standing and has that mean ε, and the sunlight is AM1.5G. The sphere is far smaller than the wavelength, and a value for a range is a mean over photon energy.", "These are the figures of the magnetic order that is given, and can change much with that order. The plasma energy and colour can be far off if the moments are false.", "The lowest plasmon is taken as the first energy at which ε₁ rises through zero with an ε₂ under 2, or under 5 if that zero is sharp. The strongest peak of energy loss can lie far higher. Over 8 eV ε₁ often grazes zero, so the plasmon can be many eV wide, and another zero could have counted. Its energy hasn't been tested against measurement."], "caution": "The crystal's structure or ground state is in some doubt; see the notes after the results.", "values": {"unscreened_plasma_energy_of_free_electrons_eV": 3.27, "least_unscreened_plasma_energy_over_polarisations_eV": 3.13, "polarisation_of_plasmon_and_onset": "along c", "lowest_plasmon_eV": 10.11, "interband_onset_eV": null, "reflectance_percent": {"450 nm": 47, "550 nm": 44, "633 nm": 39, "650 nm": 38}, "permittivity_at_633_nm": {"ε1": 9.6, "ε2": 11}, "interband_ε2": {"0.5 eV": 12, "0.75 eV": 11, "1 eV": 10, "1.25 eV": 7.3, "1.5 eV": 7.9, "2 eV": 12, "3 eV": 14, "5 eV": 4.4}, "colour_CIELAB": {"L*": 72, "a*": -2, "b*": -5, "C*": 5}, "sunlight_absorbed_by_an_opaque_piece_percent": 57, "daylight_through_a_10_nm_film_percent": 30, "width_of_hyperbolic_range_eV": 0.0, "absorption_of_a_small_sphere_in_water_um2_per_um3": {"400 to 700 nm": 14, "700 to 1350 nm": 8.8}, "mean_interband_ε2_from_800_to_2500_nm": 9.1}, "structure": {"cell": {"a": 5.104, "c": 5.181}, "sites": [["Ba", "1a", 0, 0, 0], ["Mg", "2e", 0, 0.5, 0.5], ["Rh", "1d", 0.5, 0.5, 0.5], ["In", "1c", 0.5, 0.5, 0]], "relaxed_in": "r²SCAN", "starting_structure": "a calculated one from the Alexandria database"}, "ground_state": {"method": "r²SCAN", "program": "dft", "energy_above_hull_meV_per_atom": 66, "magnetic_order": "ferromagnetic"}, "notes_on_the_results": {"notes": ["The free electrons' plasma energy is 3.27 eV (3.1 across c and 3.5 along c). The plasmon is given for light polarised along c, where the crystal conducts best. That polarisation's ε₁ first rises through zero at 0.72 eV, but with an ε₂ of 11 that is too damped to count as a plasmon. The lowest zero that is sharp, or has little loss, is the plasmon at 10.11 eV.", "Up to 8 eV, the mean ε₂ of the transitions between bands has a local peak of 16 at 2.7 eV. For light polarised along c, the ε₂ of the transitions between bands is already over 1 at 0.3 eV, the lowest energy that is looked at, so no onset is given. A clear window, in which it stays under 1 just above the plasmon, is looked for only where the plasmon lies under 5 eV.", "At 633 nm, depending on the polarisation, it reflects 40% across c and 37% along c, a contrast of 3 points.", "Between 0.5 and 5 eV, a small sphere of it in water absorbs with its most prominent peak at 1.03 eV, where its cross-section for each volume is 14 μm² per μm³ and ε is −2.1 + 5.7i for the polarisation that absorbs most. By 5 eV that cross-section has risen further, to 101. The sphere's plasmon needs ε₁ near −3.5 and a small ε₂.", "From 0.72 eV to 1.09 eV, ε₁ is negative for one polarisation and positive for another. But to count as hyperbolic it has to be larger in size than ε₂ in both, and no such range is 0.05 eV wide. Within that stretch it comes nearest at 0.84 eV, where ε is −9.2 + 11i across c and 7.3 + 16i along c.", "The remaining notes are on the crystal's structure and ground state.", "DFT often gives a metal weak moments that the real one lacks, so this one's may not be real."]}, "run_times": {"this_property": ["r²SCAN single point with independent-particle optics (5 atoms, 640 k-points, 320-point k-mesh for the optics, 79 bands, k·p interpolation between the k-points, spin-polarised): 74 s on 4 vCPUs (AMD EPYC)."]}}